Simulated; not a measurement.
{"formula": "HfNi2ZnSb2", "space_group": "I-42d", "property": "electric field gradients and quadrupole couplings", "method": {"name": "r²SCAN", "program": "our DFT code", "known_error": "In our tests on 74 crystals, 83 quadrupole couplings of various elements lay typically 10% from the measured ones, and within 25% four times in five, though small ones can be far off."}, "notes": ["The gradients are for atoms at rest. Vzz is the tensor's principal value of largest size. A coupling is the size of eQVzz/h, for the isotope's tabulated quadrupole moment Q (Stone, IAEA, INDC(NDS)-0833, 2021).", "Spin–orbit coupling is left out, which can move the gradients at and beside Hf and Sb. In our tests it moved some heavy elements' by next to nothing, and Bi's in Bi₂Se₃ by over half.", "The gradient at Ni is less sure than the known error says. In our repeats of gradients over 0.3 × 10²¹ V/m² that passed our other checks, our DFT code's and VASP's sizes differed by over a quarter at 17 of 48 sites of Ni and 12 of 44 of Ir, against 4% of all others."], "caution": "Some of these results are doubtful; see the notes after them.", "structure": {"cell": {"a": 6.002, "c": 12.028}, "sites": [["Hf", "4a", 0, 0, 0], ["Ni", "8d", 0.2465, 0.25, 0.125], ["Zn", "4b", 0, 0, 0.5], ["Sb", "8c", 0, 0, 0.254]], "relaxed_in": "r²SCAN", "starting_structure": "a guess, made by putting other elements into another crystal's structure, and relaxing or resizing it with learned potentials"}, "values": {"sites": {"Hf": {"Vzz_1e21_V_per_m2": 0.59, "asymmetry": 0.0, "isotope": "177Hf", "quadrupole_coupling_size_MHz": 48.2, "highest_NQR_line_MHz": 10.3}, "Ni": {"Vzz_1e21_V_per_m2": -0.87, "asymmetry": 0.83, "isotope": "61Ni", "quadrupole_coupling_size_MHz": 3.42, "highest_NQR_line_MHz": 1.89}, "Zn": {"Vzz_1e21_V_per_m2": 0.22, "asymmetry": 0.0, "isotope": "67Zn", "quadrupole_coupling_size_MHz": 0.653, "highest_NQR_line_MHz": 0.196}, "Sb": {"Vzz_1e21_V_per_m2": -13.4, "asymmetry": 0.83, "Vzz_axis": "at right angles to c", "isotope": "121Sb", "quadrupole_coupling_size_MHz": 176, "highest_NQR_line_MHz": 47.8}}}, "ground_state": {"method": "r²SCAN", "program": "our DFT code", "energy_above_hull_meV_per_atom": 9, "magnetic_order": "none"}, "notes_on_the_results": {"notes": ["By Löwdin's projections, Sb's p orbital along the axis of Vzz holds 1.33 electrons, and the two across it 1.30 each on average. These counts move charge from anions to cations, so they compare only between sites with like neighbours, and to about 0.03 electron. In our tests an imbalance of under 0.2 electron followed the gradient poorly.", "At Hf, Ni and Zn, a coarser mesh of k-points may change the gradient by up to a quarter, or by 0.04 × 10²¹ V/m² where it is small.", "Where the asymmetry is near 1, Vzz's sign and axis say little."]}, "run_times": {"this_property": ["Our DFT code, r²SCAN single point with electric field gradients (12 atoms, 864 k-points): 20 s on 16 vCPUs (AMD EPYC).", "Our DFT code, r²SCAN single point with electric field gradients (12 atoms, 392 k-points): 42 s on 4 vCPUs (AMD EPYC).", "Our DFT code, r²SCAN single point (12 atoms, 392 k-points): 56 s on 4 vCPUs (AMD EPYC).", "Together these used 12 vCPU-minutes."]}}